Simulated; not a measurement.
{"formula": "Sc2TaCo2", "space_group": "Immm", "property": "Bader charges", "method": {"name": "r²SCAN, with Bader's analysis of the density", "program": "our DFT code", "known_error": "In our tests on over 100 crystals, our DFT code's and VASP's mean charges of an element differed by 0.01 e in the median, and by about 0.3 e at most, in perchlorates, where our DFT code's match a calculation with all the electrons."}, "notes": ["A Bader charge is not an oxidation state: in a salt it's usually smaller, and in an alloy it also counts how the atoms share the space.", "Our own script averages the atoms' charges, and gives any maximum of the density on a bond between two like atoms of a non-metal or metalloid to those atoms.", "Electrons between the atoms, as in an electride, count as an atom's unless the density has a maximum there.", "The values leave out spin–orbit coupling.", "The remaining notes are on the crystal's structure and ground state.", "r²SCAN puts the magnetic metals Cr, Fe and Co too low in energy beside many of their compounds, so one that has been made can seem unstable, most of all where that element is among its competing phases."], "caution": "The crystal's structure or ground state is in some doubt; see the notes after the results.", "values": {"mean_charges_e": {"Sc": 1.51, "Ta": -0.04, "Co": -1.48}, "mean_basin_volumes_Å3": {"Sc": 11.5, "Ta": 21.9, "Co": 19.6}}, "structure": {"cell": {"a": 3.838, "b": 5.215, "c": 8.403}, "sites": [["Sc", "4i", 0, 0, 0.2927], ["Ta", "2b", 0, 0.5, 0.5], ["Co", "4g", 0, 0.2858, 0]], "relaxed_in": "r²SCAN", "starting_structure": "a calculated one from the Alexandria database"}, "ground_state": {"method": "r²SCAN", "program": "our DFT code", "energy_above_hull_meV_per_atom": 133, "magnetic_order": "antiferromagnetic", "kind_of_order_is_decided_in_this_method": false}, "notes_on_the_results": {"notes": ["The remaining notes are on the crystal's structure and ground state.", "The magnetic order is undecided, since the lowest states are too close to rank with confidence. DFT often gives a metal weak moments that the real one lacks, so this one's may not be real."]}, "run_times": {"this_property": ["Our DFT code, r²SCAN single point with Bader charges (10 atoms, 540 k-points, spin-polarised): 57 s on 16 vCPUs (AMD EPYC)."]}}